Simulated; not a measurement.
{"formula": "Rb8O3Br2", "space_group": "P6_3mc", "property": "electric field gradients and quadrupole couplings", "method": {"name": "r²SCAN+rVV10", "program": "dft", "known_error": "In our tests on 74 crystals, 83 quadrupole couplings of various elements lay typically 10% from the measured ones, and within 25% four times in five, though small ones can be far off."}, "notes": ["The gradients are for atoms at rest. Vzz is the tensor's principal value of largest size. A coupling is the size of eQVzz/h, for the isotope's tabulated quadrupole moment Q (Stone, IAEA, INDC(NDS)-0833, 2021). A site's number counts its element's sites in the structure's order."], "caution": "Some of these results are doubtful; see the notes after them.", "values": {"sites": {"Rb1": {"Vzz_1e21_V_per_m2": 6.76, "asymmetry": 0.0, "isotope": "87Rb", "quadrupole_coupling_size_MHz": 21.8, "highest_NQR_line_MHz": 10.9}, "Rb2": {"Vzz_1e21_V_per_m2": 1.22, "asymmetry": 0.0, "isotope": "87Rb", "quadrupole_coupling_size_MHz": 3.93, "highest_NQR_line_MHz": 1.96}, "Rb3": {"Vzz_1e21_V_per_m2": 13.7, "asymmetry": 0.2, "isotope": "87Rb", "quadrupole_coupling_size_MHz": 44.2, "highest_NQR_line_MHz": 22.2}, "Rb4": {"Vzz_1e21_V_per_m2": 9.71, "asymmetry": 0.18, "isotope": "87Rb", "quadrupole_coupling_size_MHz": 31.3, "highest_NQR_line_MHz": 15.7}, "O": {"Vzz_1e21_V_per_m2": 1.16, "asymmetry": 0.87, "isotope": "17O", "quadrupole_coupling_size_MHz": 0.717, "highest_NQR_line_MHz": 0.194}, "Br1": {"Vzz_1e21_V_per_m2": 1.79, "asymmetry": 0.0, "Vzz_axis": "along c (towards a neighbouring Rb)", "isotope": "79Br", "quadrupole_coupling_size_MHz": 13.4, "highest_NQR_line_MHz": 6.69}, "Br2": {"Vzz_1e21_V_per_m2": 2.33, "asymmetry": 0.0, "Vzz_axis": "along c", "isotope": "79Br", "quadrupole_coupling_size_MHz": 17.4, "highest_NQR_line_MHz": 8.68}}}, "structure": {"cell": {"a": 8.493, "c": 15.653}, "sites": [["Rb", "2a", 0, 0, 0], ["Rb", "2b", "1/3", "2/3", 0.1825], ["Rb", "6c", 0.1537, 0.8463, 0.6777], ["Rb", "6c", 0.4731, 0.5269, 0.997], ["O", "6c", 0.1637, 0.8363, 0.0922], ["Br", "2b", "1/3", "2/3", 0.3952], ["Br", "2b", "1/3", "2/3", 0.8187]], "relaxed_in": "r²SCAN+rVV10", "starting_structure": "a calculated one from the Alexandria database"}, "ground_state": {"method": "r²SCAN+rVV10", "program": "dft", "energy_above_hull_meV_per_atom": 86, "magnetic_order": "none"}, "notes_on_the_results": {"notes": ["By Löwdin's projections, Br1's p orbital along the axis of Vzz holds 1.92 electrons, and the two across it 1.93 each on average; Br2's p orbital along the axis of Vzz holds 1.91 electrons, and the two across it 1.93 each on average. These counts move charge from anions to cations, so they compare only between sites with like neighbours, and to about 0.03 electron. In our tests an imbalance of under 0.2 electron followed the gradient poorly.", "Where the asymmetry is near 1, Vzz's sign and axis say little.", "The remaining notes are on the crystal's structure and ground state.", "At its size, the gap in r²SCAN+rVV10 is typically 20 to 40% too narrow, by our tests, and can be under half the real one."]}, "run_times": {"this_property": ["r²SCAN+rVV10 single point with electric field gradients (26 atoms, 75 k-points): 38 s on 16 vCPUs (Intel Xeon).", "r²SCAN+rVV10 single point (26 atoms, 75 k-points): 46 s on 16 vCPUs (Intel Xeon).", "Together these used 22 vCPU-minutes."]}}